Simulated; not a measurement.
{"formula": "C4H9Br2NO2", "space_group": "P2_12_12_1", "property": "refractive index and optical absorption", "method": {"name": "r²SCAN+rVV10 by independent particles, moved to HSE06's gap, without excitons, local fields, phonons or spin–orbit coupling", "program": "dft", "known_error": "In our tests on three crystals of molecules or rare-gas atoms the refractive index was 6 to 9% too high, partly because their relaxed cells are denser than the measured ones."}, "notes": ["The onsets rest on HSE06's gap, which is too narrow in such crystals, and leave out excitons, which lower a real edge and so take back much of that error, or reverse it. In our two tests, that gap lay 0.3 and 0.4 eV above the measured edge of absorption.", "Coordinates of k are in the reciprocal axes of the conventional cell.", "The remaining notes are on the crystal's structure and ground state.", "In a crystal of molecules, the gap in r²SCAN+rVV10 was typically 35 to 45% narrower than by G₀W₀ in our tests."], "caution": "Some of these results are doubtful; see the notes after them.", "values": {"refractive_index_at_long_wavelengths": 1.63, "electronic_permittivity": 2.65, "refractive_index_at_589_nm": 1.65, "refractive_index_at_589_nm_by_polarisation": {"along a": 1.67, "along b": 1.64, "along c": 1.63}, "birefringence_at_long_wavelengths": 0.033, "birefringence_at_589_nm": 0.035, "abbe_number": 47, "onset_of_direct_absorption_at_1_per_μm_eV": 5.67, "onset_above_band_gap_eV": 0.02, "onset_of_direct_absorption_at_10_per_μm_eV": 6.95, "direct_absorption_at_589_nm_per_μm": 0, "efficiency_of_an_ideal_solar_cell_0.5_μm_thick_by_direct_absorption_percent": 0.0}, "structure": {"cell": {"a": 5.163, "b": 11.712, "c": 13.793}, "sites": [["C", "4a", -0.0039, 0.1505, 0.2001], ["C", "4a", 0.0878, 0.5293, 0.2799], ["C", "4a", 0.1511, 0.7967, 0.9282], ["C", "4a", 0.2113, 0.191, 0.2666], ["H", "4a", 0.0614, 0.6341, 0.4478], ["H", "4a", 0.0361, 0.3298, 0.5951], ["H", "4a", 0.1426, 0.704, 0.9359], ["H", "4a", 0.1061, 0.2523, 0.0823], ["H", "4a", 0.1736, 0.705, 0.2887], ["H", "4a", 0.157, 0.52, 0.2059], ["H", "4a", 0.2106, 0.8372, 0.9955], ["H", "4a", 0.2321, 0.5014, 0.3322], ["H", "4a", 0.2456, 0.875, 0.5827], ["O", "4a", 0.0891, 0.7673, 0.7369], ["O", "4a", 0.1517, 0.1734, 0.3584], ["N", "4a", 0.0817, 0.1661, 0.0987], ["Br", "4a", 0.0947, 0.4337, 0.0217], ["Br", "4a", 0.206, 0.9242, 0.2094]], "relaxed_in": "r²SCAN+rVV10", "starting_structure": "a measured one from the Crystallography Open Database"}, "ground_state": {"method": "r²SCAN+rVV10", "program": "dft", "energy_above_hull_meV_per_atom": 190, "magnetic_order": "none"}, "notes_on_the_results": {"notes": ["Every transition is moved up by 0.98 eV, which makes the least direct gap 5.66 eV, as in HSE06. That is also its band gap, to within 0.02 eV.", "The transition across r²SCAN+rVV10's least direct gap, at a point near k = (0.4, 0, 0), is weak: its Kane energy 2|p|²/m is 0.05 eV, as a mean over polarisations (0.01 along a, 0.02 along b and 0.10 along c). Several states lie at each end, and the Kane energy is summed over those at one end. The first transition at that point whose mean Kane energy is 1 eV or more lies 1.83 eV higher.", "Some polarisation reaches 1 per μm at 5.66 eV, and at 5.75 eV all of them do, a spread of 0.09 eV. By axis, it is first reached at 5.69 eV along a, 5.75 eV along b and 5.66 eV along c.", "Up to 13 eV, the mean ε₂, smoothed by 0.1 eV, has peaks of 2.5 at 7.6 eV and 5.1 at 9.6 eV.", "Spin–orbit coupling, which is left out, narrows the least direct gap by 0.14 eV, and may move the onsets by as much."]}, "run_times": {"this_property": ["HSE06 single point with band energies (72 atoms, 6 k-points, bands at 8 k-points): 24 s on 32 vCPUs (AMD EPYC).", "r²SCAN+rVV10 single point with independent-particle optics (72 atoms, 20 k-points, 10-point k-mesh for the optics, 302 bands, k·p interpolation between the k-points): 73 s on 16 vCPUs (Intel Xeon).", "r²SCAN+rVV10 single point with independent-particle optics (72 atoms, 20 k-points, 1 k-point for the optics, 124 empty bands): 76 s on 16 vCPUs (Intel Xeon).", "Together these used 53 vCPU-minutes."]}}